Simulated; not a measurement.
{"formula": "Pd2TiTe6", "space_group": "C2/m", "property": "electric field gradients and quadrupole couplings", "method": {"name": "r²SCAN+rVV10", "program": "our DFT code", "known_error": "In our tests on 74 crystals, 83 quadrupole couplings of various elements lay typically 10% from the measured ones, and within 25% four times in five, though small ones can be far off."}, "notes": ["The gradients are for atoms at rest. Vzz is the tensor's principal value of largest size. A coupling is the size of eQVzz/h, for the isotope's tabulated quadrupole moment Q (Stone, IAEA, INDC(NDS)-0833, 2021). A site's number counts its element's sites in the structure's order.", "Spin–orbit coupling is left out, which can move the gradients at and beside Te. In our tests it moved some heavy elements' by next to nothing, and Bi's in Bi₂Se₃ by over half.", "The gradient at Pd is what is left of large parts that cancel. In our repeats of gradients over 0.3 × 10²¹ V/m² that passed our other checks, our DFT code's and VASP's sizes differed by over a quarter at 3 of 36 sites of Pd and 12 of 55 of Pt."], "caution": "Some of these results are doubtful; see the notes after them.", "values": {"sites": {"Pd": {"Vzz_1e21_V_per_m2": -1.92, "asymmetry": 0.3, "isotope": "105Pd", "quadrupole_coupling_size_MHz": 30.7, "highest_NQR_line_MHz": 9.04}, "Ti": {"Vzz_1e21_V_per_m2": -1.57, "asymmetry": 0.58, "Vzz_axis": "along a", "isotope": "49Ti", "quadrupole_coupling_size_MHz": 9.38, "highest_NQR_line_MHz": 1.94}, "Te1": {"Vzz_1e21_V_per_m2": -34.9, "asymmetry": 0.3}, "Te2": {"Vzz_1e21_V_per_m2": 29.3, "asymmetry": 0.11}, "Te3": {"Vzz_1e21_V_per_m2": 6.19, "asymmetry": 0.94}}}, "structure": {"cell": {"a": 12.737, "b": 3.909, "c": 10.99, "beta": 116.56}, "sites": [["Pd", "4i", 0.336, 0, 0.6711], ["Ti", "2a", 0, 0, 0], ["Te", "4i", 0.0012, 0, 0.7491], ["Te", "4i", 0.3279, 0, 0.9147], ["Te", "4i", 0.3246, 0, 0.4227]], "relaxed_in": "r²SCAN+rVV10", "starting_structure": "a calculated one from the Alexandria database"}, "ground_state": {"method": "r²SCAN+rVV10", "program": "our DFT code", "energy_above_hull_meV_per_atom": 82, "magnetic_order": "none"}, "notes_on_the_results": {"notes": ["At Pd, Te1, Te2 and Te3, a coarser mesh of k-points may change the gradient by up to a quarter, or by 0.04 × 10²¹ V/m² where it is small.", "Where the asymmetry is near 1, Vzz's sign and axis say little."]}, "run_times": {"this_property": ["Our DFT code, r²SCAN+rVV10 single point with electric field gradients, 2 runs (9 atoms): 38 s (1,617 k-points) and 55 s (800 k-points) on 16 vCPUs."]}}